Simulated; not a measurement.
{"formula": "NiWO4", "space_group": "P2_1/c", "property": "magnetic ground state among collinear orders", "method": {"name": "r²SCAN+U (U = 2.4 eV on Ni and 3 eV on W)", "program": "dft", "known_error": "On oxides and halides with a U in our tests, it told rightly whether a magnet has a net moment or is an antiferromagnet in 158 of 184, missed measured ordered moments by 0.3 μB on average, and gave an order to 10 of 11 that really have none. Its competing phases and elements may have used one too. Put on one zero, their energies agreed within 0.13 meV per atom in nine of ten, but about one magnetic run in fifty ended in another state."}, "notes": ["The moments are spins alone, and a site's is that within a sphere whose radius is about 0.4 of its atom's shortest bond.", "A label such as O1 counts that element's sites, in the structure's order.", "The values with spin–orbit coupling rest on a further run, with no atom moved and the spins started along c. All the others leave it out.", "In our tests on oxides of divalent Mn or Ni, the gap in r²SCAN with a U was mostly too narrow, by up to 1.8 eV."], "caution": "Some of these results are doubtful; see the notes after them.", "structure": {"cell": {"a": 5.531, "b": 4.684, "c": 5.539, "beta": 114.06}, "sites": [["Ni", "2a", 0, 0, 0], ["W", "2d", 0.5, 0, 0.5], ["O", "4e", 0.1769, 0.1879, 0.3755], ["O", "4e", 0.3634, 0.7121, 0.6727]], "relaxed_in": "r²SCAN+U (U = 2.4 eV on Ni and 3 eV on W)", "starting_structure": "a calculated one from the Alexandria database"}, "values": {"magnetic_order": "antiferromagnetic", "kind_of_order_is_decided_in_this_method": true, "net_moment_μB_per_formula_unit": 0.0, "site_moments_μB": {"Ni": [1.69, -1.69], "O1": [0.05, -0.05], "O2": [0.03, -0.03]}, "with_spin_orbit": {"sizes_of_spin_moments_μB": {"Ni": 1.69}}, "without_it_on_the_same_k_points": {"sizes_of_spin_moments_μB": {"Ni": 1.69}}, "list_of_orders": [{"order": "the ground state's order (spins opposed in none of the Ni–Ni pairs at 3.63 Å, none at 4.68 Å and half at 5.53 Å)", "energy_meV_per_magnetic_atom": -4.3}, {"order": "spins opposed in half of the Ni–Ni pairs at 3.63 Å, all at 4.68 Å and half at 5.53 Å", "energy_meV_per_magnetic_atom": -2.4}, {"order": "spins opposed in half of the Ni–Ni pairs at 3.63 Å, all at 4.68 Å and none at 5.53 Å", "energy_meV_per_magnetic_atom": -0.5}, {"order": "spins opposed in half of the Ni–Ni pairs at 3.63 Å, none at 4.68 Å and all at 5.53 Å", "energy_meV_per_magnetic_atom": -0.4}, {"order": "parallel spins", "energy_meV_per_magnetic_atom": 0}, {"order": "spins opposed in all of the Ni–Ni pairs at 3.63 Å, none at 4.68 Å and half at 5.53 Å", "energy_meV_per_magnetic_atom": 0.0}]}, "ground_state": {"method": "r²SCAN+U", "program": "dft", "energy_above_hull_meV_per_atom": 88}, "notes_on_the_results": {"notes": ["By their coarse meshes of k-points, the list's energies can be several meV off.", "The crystal lies 88 meV per atom above another structure of this formula, a measured one (COD 8103678) in space group P2/c.", "Spins are parallel out to 4.68 Å, and opposed in half of the Ni–Ni pairs at 5.53 Å and in all at 5.59 Å. The spins form alternating (100) layers, 5.1 Å apart.", "This is the lowest state found from 11 collinear starts. The list's distances and energies, per Ni, are from rougher runs with fewer k-points, on the structure relaxed from parallel spins. With the full k-points, and relaxed only where that promised a gain, this state lies 4.3 meV per Ni below parallel spins. Relaxing this order promised next to no gain, so its structure is the one to which the parallel start relaxed. The list leaves out further states, from +1.1 up."]}}